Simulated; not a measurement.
{"formula": "PrPO4", "space_group": "P2_1/c", "property": "orbital make-up of the electronic states", "method": {"name": "r²SCAN, with Löwdin's projections of the states", "program": "our DFT code", "known_error": "In our tests on 61 crystals, our DFT code and VASP agreed within 0.05 eV on a centre and 1 point on a share nine times in ten, but another choice of orbitals often changes a share by 10 to 60% of itself, and typically moves a centre by 0.1 eV, or by 0.3 for an early metal's d and 0.7 for a metal's p."}, "notes": ["Our DFT code projects the states on free atoms' orbitals, made orthogonal by Löwdin's method, and our own script averages over energy, so counts and shares are approximate.", "A shell's centre is the mean energy of the middle 80% of its filled states, over all its element's atoms, and its marks are the means around their 10% and 90% points. Its count includes its share of the bonds, so a formally empty shell has one too.", "What a shell has below the lowest energy that is counted, as in the 2s bands of N, O and F, is left out, so its count can be short.", "Energies are from the valence-band top, and states are counted down to −12 eV. A shell may have gaps between its marks, so its centre is a mean and needn't be a level. Weight in a distant band can pull a mark far out, and the centre too.", "The shares of the highest filled and the lowest empty state are means over any states that are degenerate with them. Those within 0.3 eV can differ, since a flatter band nearby can outweigh that state.", "The rest of the states lies in shells that aren't named, such as most elements' outer s, or in no orbital, as between the atoms. Most metals' empty p shells aren't projected on, so their neighbours' counts and shares take in part of that weight.", "The d shell of Pr is wide enough to take in part of the neighbours' states, so its weight in the filled states can be too high.", "The remaining notes are on the crystal's structure and ground state.", "Pr is calculated as trivalent, with its 4f electrons held in the core, so their moment and levels are left out. Its PAW file is pslibrary's, regenerated with an added f projector that was set by agreement with VASP.", "Pr's filled 4f level can really lie above the anions' bands, and narrow the gap greatly.", "The gap in r²SCAN is usually too narrow, unless a real 4f level lies inside it."], "caution": "The crystal's structure or ground state is in some doubt; see the notes after the results.", "values": {"filled_shells": {"Pr 5d": {"electrons_per_atom": 1.1, "centre_eV": -3.18, "lower_mark_eV": -5.9, "upper_mark_eV": -0.9}, "P 3p": {"electrons_per_atom": 1.0, "centre_eV": -4.87, "lower_mark_eV": -5.4, "upper_mark_eV": -3.2}, "O 2p": {"electrons_per_atom": 5.0, "centre_eV": -2.51, "lower_mark_eV": -5.6, "upper_mark_eV": -0.5}}, "shares_within_0.3_eV_of_the_valence_band_top_percent": {"O 2p": 97, "Pr 5d": 1, "the rest": 1}, "shares_within_0.3_eV_of_the_conduction_band_bottom_percent": {"Pr 5d": 84, "O 2p": 5, "P 3p": 2, "the rest": 9}, "shares_of_the_highest_filled_state_percent": {"O 2p": 98, "the rest": 1}, "shares_of_the_lowest_empty_state_percent": {"Pr 5d": 86, "O 2p": 2, "P 3p": 2, "the rest": 10}}, "structure": {"cell": {"a": 6.453, "b": 7.034, "c": 8.215, "beta": 126.29}, "sites": [["Pr", "4e", 0.1823, 0.1583, 0.282], ["P", "4e", 0.3091, 0.6627, 0.1965], ["O", "4e", 0.1179, 0.6684, 0.6191], ["O", "4e", 0.1931, 0.5062, 0.2506], ["O", "4e", 0.3335, 0.6056, 0.0275], ["O", "4e", 0.4153, 0.2129, 0.1262]], "relaxed_in": "r²SCAN", "starting_structure": "a measured one from the Crystallography Open Database"}, "ground_state": {"method": "r²SCAN", "program": "our DFT code", "energy_above_hull_meV_per_atom": 0, "magnetic_order_without_4f_moments": "none"}, "notes_on_the_results": {"notes": ["The remaining notes are on the crystal's structure and ground state.", "Only estimates put some other structures of this formula higher, so one may still be lower. They rest partly on a stored DFT result in VASP's r²SCAN, shifted by a fit to the scale of our DFT code's r²SCAN, and partly on a structure that a learned potential relaxed, and DFT didn't."]}, "run_times": {"this_property": ["Our DFT code, r²SCAN single point with density of states (24 atoms, 4×4×4 k-mesh, 648-point k-mesh for the density of states): 47 s on 16 vCPUs (AMD EPYC)."]}}